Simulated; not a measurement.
{"material": "HfO2 with Ce on 6.25% of the cation sites, as a (001) film at +1% biaxial strain", "series": ["Fluorite oxides with 2 Ce on cation sites, in a cell of 32 formula units, as a (001) film at +1% strain: the host changes", "HfO2 with 2 X on cation sites, in a cell of 32 formula units, as a (001) film at +1% strain: the element X changes", "HfO2 with 2 Ce on cation sites, in a cell of 32 formula units, as a (001) film: the strain changes"], "method": "Plane-wave PAW DFT in our DFT code, with static nuclei, in a neutral periodic cell of 32 formula units, Hf30Ce2O64. Structures were searched with the learned potential PET-MAD, which also proposed the steps, and relaxed on r²SCAN+rVV10's forces at the k-point (¼, ¼, ¼). Values in r²SCAN, PBEsol and LDA are each relaxed again in that functional, on its own lattice, and HSE06's are single points on the r²SCAN+rVV10 structures. Energies, gaps and charges are taken on four k-points that include Γ, after a search for lower electronic states, which also tries spin in the main method, and in the others if the gap is narrow. A gap is between the last filled and the first empty level there, a defect's included. The smooth cutoff is centred at 570 eV, or 510 eV in HSE06. The film is a bulk cell with no surfaces, whose plane is held at this strain from the same composition's stress-free polar phase (positive is tensile). It can stretch and shear out of that plane. The polar phase's long axis is a, its polar and spacer layers alternate along b, and its polar axis is c. Space groups are those of the pure oxides. The starting state was tested for a plateau by relaxing its atoms further, towards 0.001 eV/Å, and then its cell if they moved, and any fall of over 0.5 meV per formula unit was kept. The reversed states and any minimum on a route weren't tested so. The cations are in one fixed quasi-random arrangement. Coordinations are Hoppe's effective ones, with their weighted bond lengths. The dopants' and vacancies' sites aren't searched again in the reversed state, so it can differ in energy. Uniform reversal is a climbing elastic band on which the rows of anions along c are held in step, as is the ions' net shift along a and b. The atoms are otherwise free. A barrier is its top over the starting state. That top wasn't tested for a second unstable direction, so a lower way may lie beside it. The polarisation is half the charge that a reversal moves along c, by Berry phases. Those phases, and the images' and the reversed state's energies, are at (¼, ¼, ¼). The steepest slope is the field along c at which the band's own path would run downhill throughout. Nothing is relaxed in a field, so it only estimates the intrinsic coercive field. Real films switch by nuclei and moving walls, at lower fields. The free path holds no atoms, and its barrier depends on the cell's size. It was searched with PET-MAD, on which its way between the saddles rests. The other methods have only the saddle that is highest in the main one.", "known_errors": ["The checks against measurements give mean differences, for r²SCAN+rVV10 unless another method is named. Our marks were set beforehand. A value's is in brackets, and changes between compositions or stresses have to be within 50% of their size, with 80% going the right way.", "The polarisation by the tetragonal route, against spontaneous ones inferred from Y-doped HfO2 films: 12% off on 3 values (mark 20%). This met our marks.", "That polarisation, against √3 times the remanent one of (111) HfO2 films with Ce, Y or Zr: 2.1 times as large on 5 values (mark 20%); the changes are 46% off; 2 of 2 go the right way. This missed our marks. A remanent value counts only the part of a film that is polar and switches.", "The steepest slope of a uniform reversal's energy against its polarisation, on the route where it's least, against the coercive fields along c of (111) HfO2 films with Ce, Y or Zr: 7.7 times as large on 5 values (mark 50%). This missed our marks. Films switch by nuclei and moving walls.", "Barriers have no measured values. Other dopants weren't checked, nor the effects of vacancies or strain.", "VASP's r²SCAN+rVV10 differs by 4% on 22 barriers (of 74 meV per formula unit on average).", "In undoped crystals, on 24 barriers (of 106 meV per formula unit on average), the differences from the RPA are 5% for r²SCAN+rVV10, 7% for r²SCAN, 5% for PBEsol, 9% for LDA and 12% for HSE06.", "The free path is searched twice, the second time harder, and the lower sound one is kept. ", "Our DFT code warns that the Berry phases' mesh is coarse, but 2×2×4 k-points changed 15 polarisations by 0.3% at most.", "Another quasi-random arrangement of the dopants changed 48 uniform barriers by 11% on average, and 37 meV per formula unit at most."], "doubts": ["Some of these results are doubtful; see the notes after them."], "starting_state": {"r²SCAN+rVV10": {"a_b_c_A": [5.304, 5.097, 5.042], "angles_deg": [89.7, 90.0, 90.0], "volume_per_cation_site_A3": 34.07, "by_element": {"Ce": {"coordination": 6.7, "bond_A": 2.27, "bader_charge_e": 2.42}, "Hf": {"coordination": 6.7, "bond_A": 2.141, "bader_charge_e": 2.73}, "O": {"coordination": 3.4, "bond_A": 2.146, "bader_charge_e": -1.36}}, "mean_anion_shifts_from_fluorite_A": {"tetragonal_along_a": 0.358, "polar_along_c": 0.271, "antipolar_along_c": 0.275}, "mean_stress_in_the_plane_GPa": 4.5}, "gap_eV": {"r²SCAN+rVV10": 2.33, "HSE06": 3.94}}, "uniform_reversal": {"by the tetragonal structure": {"motion": "The threefold oxygens go back through their fluorite sites, and the same layers end polar.", "barrier_meV_per_formula_unit": {"r²SCAN+rVV10": 76.3, "HSE06": 69.2}, "polarisation_uC_per_cm2": {"r²SCAN+rVV10": 48.4, "r²SCAN": 45.9, "PBEsol": 48.5, "LDA": 51.2}, "steepest_slope_as_a_field_there_and_back_MV_per_cm": {"r²SCAN+rVV10": [14.2, 17.0]}, "reversed_state's_energy_meV_per_formula_unit": {"r²SCAN+rVV10": 3.3, "r²SCAN": 3.2, "PBEsol": 2.8, "LDA": 3.1}, "no_field": "In r²SCAN, PBEsol and LDA the band takes another way, or is too irregular for one.", "r²SCAN+rVV10": {"tetragonal_minimum": "a distorted one, in which only 37% of the Hf and Zr that could have eight bonds keep them", "anions'_mean_travel_against_the_cations_A": 0.542, "effective_charge_of_an_anion_over_that_travel_e": -1.9, "images": {"charge_switched_uC_per_cm2": [0.0, 8.5, 18.7, 30.9, 44.4, 46.6, 48.7, 53.9, 60.7, 72.5, 81.5, 89.4, 96.7], "energy_meV_per_formula_unit": [0.0, 15.9, 45.4, 66.6, 73.0, 70.2, 65.3, 71.2, 76.2, 68.4, 42.5, 15.3, 3.3], "largest_force_left_eV_per_A": 0.08}}, "top": {"r²SCAN+rVV10": {"a_b_c_A": [5.304, 5.097, 5.067], "angles_deg": [90.2, 90.2, 90.0], "volume_per_cation_site_A3": 34.24, "by_element": {"Ce": {"coordination": 7.3, "bond_A": 2.293, "bader_charge_e": 2.42}, "Hf": {"coordination": 6.1, "bond_A": 2.12, "bader_charge_e": 2.73}, "O": {"coordination": 3.1, "bond_A": 2.129, "bader_charge_e": -1.36}}, "mean_anion_shifts_from_fluorite_A": {"tetragonal_along_a": 0.317, "polar_along_c": -0.065, "antipolar_along_c": -0.058}, "mean_stress_in_the_plane_GPa": 2.9}, "gap_eV": {"r²SCAN+rVV10": 2.53, "HSE06": 4.07}}}, "with the layers changing roles": {"motion": "The spacer layers turn polar as the polar ones turn into spacers. Halfway is the Pbcn structure, or the tetragonal one where the antipolar shift vanishes.", "barrier_meV_per_formula_unit": {"r²SCAN+rVV10": 74.4, "HSE06": 71.1}, "polarisation_uC_per_cm2": {"r²SCAN+rVV10": 48.3, "r²SCAN": 45.8, "PBEsol": 48.5, "LDA": 51.2}, "steepest_slope_as_a_field_there_and_back_MV_per_cm": {"r²SCAN+rVV10": [15.3, 14.9]}, "reversed_state's_energy_meV_per_formula_unit": {"r²SCAN+rVV10": 0.0, "r²SCAN": 0.0, "PBEsol": 0.0, "LDA": 0.0}, "no_field": "In r²SCAN, PBEsol and LDA the band takes another way, or is too irregular for one.", "antipolar_shift_near_halfway_A": {"r²SCAN+rVV10": 0.03, "r²SCAN": 0.29, "PBEsol": 0.26, "LDA": 0.04}, "r²SCAN+rVV10": {"anions'_mean_travel_against_the_cations_A": 0.541, "effective_charge_of_an_anion_over_that_travel_e": -1.9, "images": {"charge_switched_uC_per_cm2": [0.0, 6.3, 11.7, 17.0, 22.5, 28.7, 35.9, 41.0, 47.1, 67.1, 80.6, 89.4, 96.6], "energy_meV_per_formula_unit": [0.0, 7.1, 22.1, 39.3, 55.6, 67.8, 73.8, 74.4, 73.8, 67.2, 36.0, 9.5, 0.0], "largest_force_left_eV_per_A": 0.07}}, "top": {"r²SCAN+rVV10": {"a_b_c_A": [5.304, 5.097, 5.051], "angles_deg": [90.0, 89.6, 90.0], "volume_per_cation_site_A3": 34.13, "by_element": {"Ce": {"coordination": 7.3, "bond_A": 2.292, "bader_charge_e": 2.42}, "Hf": {"coordination": 6.1, "bond_A": 2.128, "bader_charge_e": 2.73}, "O": {"coordination": 3.1, "bond_A": 2.136, "bader_charge_e": -1.36}}, "mean_anion_shifts_from_fluorite_A": {"tetragonal_along_a": 0.303, "polar_along_c": 0.037, "antipolar_along_c": 0.034}, "mean_stress_in_the_plane_GPa": 4.2}, "gap_eV": {"r²SCAN+rVV10": 2.66, "HSE06": 4.18}}}, "across the cation planes": {"motion": "The threefold oxygens go on through a plane of cations, by the Pbcm structure. That moves charge the opposite way to the other two routes.", "barrier_meV_per_formula_unit": {"r²SCAN+rVV10": 167.7, "r²SCAN": 184.3, "PBEsol": 169.5, "LDA": 162.3, "HSE06": 201.7}, "polarisation_uC_per_cm2": {"r²SCAN+rVV10": 70.3, "r²SCAN": 72.1, "PBEsol": 70.2, "LDA": 69.5}, "steepest_slope_as_a_field_there_and_back_MV_per_cm": {"r²SCAN+rVV10": [16.6, 16.6], "r²SCAN": [17.6, 17.6], "PBEsol": [16.9, 16.9], "LDA": [17.0, 17.0]}, "reversed_state's_energy_meV_per_formula_unit": {"r²SCAN+rVV10": -0.1, "r²SCAN": -0.1, "PBEsol": -0.1, "LDA": -0.1}, "r²SCAN+rVV10": {"anions'_mean_travel_against_the_cations_A": 0.719, "effective_charge_of_an_anion_over_that_travel_e": -2.08, "images": {"charge_switched_uC_per_cm2": [0.0, 7.7, 18.3, 33.2, 51.0, 70.2, 89.7, 107.6, 122.4, 132.9, 140.5], "energy_meV_per_formula_unit": [0.0, 9.4, 40.6, 93.1, 145.4, 167.5, 144.8, 92.0, 40.1, 9.2, -0.1], "largest_force_left_eV_per_A": 0.04}}, "top": {"r²SCAN+rVV10": {"a_b_c_A": [5.304, 5.097, 4.892], "volume_per_cation_site_A3": 33.06, "by_element": {"Ce": {"coordination": 6.7, "bond_A": 2.277, "bader_charge_e": 2.4}, "Hf": {"coordination": 6.3, "bond_A": 2.13, "bader_charge_e": 2.72}, "O": {"coordination": 3.1, "bond_A": 2.125, "bader_charge_e": -1.35}}, "mean_anion_shifts_from_fluorite_A": {"tetragonal_along_a": 0.372, "polar_along_c": 0.611, "antipolar_along_c": 0.611}, "mean_stress_in_the_plane_GPa": 4.8}, "gap_eV": {"r²SCAN+rVV10": 2.24, "HSE06": 3.85}}}}, "easiest_uniform_route": {"r²SCAN+rVV10": "with the layers changing roles or by the tetragonal structure (within 2 meV)", "HSE06": "by the tetragonal structure or with the layers changing roles (within 2 meV)"}, "lowest_free_path_found": {"search": "PET-MAD relaxed 14 paths, towards 3 reversed states. The one that was kept, by its r²SCAN+rVV10 top, began as the route with the layers changing roles, taken as a moving front. It has 2 high summits in PET-MAD, of which r²SCAN+rVV10 refined 2.", "barrier_meV_per_formula_unit": {"r²SCAN+rVV10": 32.4, "r²SCAN": 23.0, "PBEsol": 28.6, "LDA": 38.4, "HSE06": 22.7}, "note": "Its rows of oxygen are in step at its top, as at a saddle of uniform reversal, though a single atom can lead the motion there. That top is lower than the bands above found.", "PET-MAD": {"deepest_well_on_the_way_under_both_polar_states_meV_per_formula_unit": 22}, "r²SCAN+rVV10": {"barrier_eV_per_cell": 1.04, "rows_of_oxygen_at_the_top": {"under a fifth of the way": 14, "on their way": 2, "over four fifths of the way": 0}}, "top": {"r²SCAN+rVV10": {"a_b_c_A": [5.304, 5.097, 5.089], "angles_deg": [89.6, 87.3, 90.0], "volume_per_cation_site_A3": 34.36, "by_element": {"Ce": {"coordination": 6.7, "bond_A": 2.267, "bader_charge_e": 2.42}, "Hf": {"coordination": 6.4, "bond_A": 2.12, "bader_charge_e": 2.73}, "O": {"coordination": 3.2, "bond_A": 2.127, "bader_charge_e": -1.36}}, "mean_anion_shifts_from_fluorite_A": {"tetragonal_along_a": 0.38, "polar_along_c": 0.193, "antipolar_along_c": 0.264}, "mean_stress_in_the_plane_GPa": 0.8}, "gap_eV": {"r²SCAN+rVV10": 2.4, "HSE06": 4.01}}}, "changes": {"from": "HfO2 with Ce on 6.25% of the cation sites, as a (001) film at 0% biaxial strain", "the barrier to uniform reversal by the tetragonal structure, in meV per formula unit": {"r²SCAN+rVV10": 1.3, "HSE06": -0.7, "methods_agree_on_the_sign": "too close to tell among these, but there is no value in r²SCAN, PBEsol and LDA", "note": "The other case's record lists a doubt on this."}, "the barrier to uniform reversal with the layers changing roles, in meV per formula unit": {"r²SCAN+rVV10": -0.5, "HSE06": 1.2, "methods_agree_on_the_sign": "too close to tell among these, but there is no value in r²SCAN, PBEsol and LDA"}, "the barrier to uniform reversal across the cation planes, in meV per formula unit": {"r²SCAN+rVV10": 1.1, "r²SCAN": 3.8, "PBEsol": 1.2, "LDA": -1.1, "HSE06": 5.1, "methods_agree_on_the_sign": "too close to tell"}, "the barrier on the lowest free path found, in meV per formula unit": {"r²SCAN+rVV10": -6.8, "r²SCAN": -16.2, "PBEsol": -6.8, "LDA": 0.8, "HSE06": -19.0, "methods_agree_on_the_sign": "too close to tell", "note": "The two paths lead to different reversed states, by different routes, which the methods can rank differently. The two paths differ in kind, as only one has its rows in step at its top."}, "the polarisation that reverses by the tetragonal structure, in μC/cm²": {"r²SCAN+rVV10": -3.2, "r²SCAN": -3.6, "PBEsol": -3.2, "LDA": -2.7, "methods_agree_on_the_sign": "yes"}, "the polarisation that reverses across the cation planes, in μC/cm²": {"r²SCAN+rVV10": 0.9, "r²SCAN": 1.3, "PBEsol": 0.8, "LDA": 0.3, "methods_agree_on_the_sign": "too close to tell"}}, "r²SCAN+rVV10_structure_at_the_top_with_the_layers_changing_roles": {"cell_A": [[10.608, 0.0, 0.0], [0.0, 10.193, 0.0], [0.076, 0.004, 10.101]], "fractional_positions": {"Ce": "0.0004 0.9999 0.0181; 0.2502 0.5001 0.2673", "Hf": "0.0010 0.9959 0.5161; 0.9991 0.2493 0.2718; 0.9949 0.2486 0.7633; 0.0005 0.4997 0.0151; 0.0002 0.4961 0.5177; 0.9969 0.7445 0.2658; 0.9976 0.7448 0.7622; 0.2503 0.0001 0.2691; 0.2493 0.0033 0.7656; 0.2510 0.2489 0.0119; 0.2534 0.2487 0.5200; 0.2489 0.5028 0.7675; 0.2539 0.7524 0.0170; 0.2523 0.7535 0.5217; 0.5041 0.0016 0.0139; 0.5054 0.0026 0.5159; 0.4960 0.2484 0.2620; 0.4985 0.2502 0.7644; 0.5036 0.4993 0.0140; 0.5047 0.5049 0.5151; 0.4982 0.7539 0.2652; 0.4977 0.7511 0.7669; 0.7447 0.0061 0.2634; 0.7466 0.0006 0.7628; 0.7534 0.2551 0.0167; 0.7507 0.2520 0.5135; 0.7449 0.5043 0.2634; 0.7453 0.5025 0.7627; 0.7523 0.7495 0.0131; 0.7534 0.7512 0.5113", "O": "0.1558 0.1289 0.1433; 0.0932 0.1184 0.3872; 0.1534 0.1233 0.6372; 0.1064 0.1361 0.8847; 0.0921 0.3741 0.1452; 0.1447 0.3675 0.4035; 0.0932 0.3799 0.6519; 0.1593 0.3862 0.9030; 0.1445 0.6294 0.1325; 0.0948 0.6256 0.3936; 0.1538 0.6260 0.6398; 0.0933 0.6251 0.8859; 0.1031 0.8746 0.1572; 0.1594 0.8796 0.4038; 0.0948 0.8766 0.6486; 0.1581 0.8774 0.8949; 0.4035 0.1163 0.1431; 0.3456 0.1315 0.3883; 0.4029 0.1235 0.6400; 0.3499 0.1245 0.8896; 0.3548 0.3624 0.1398; 0.4065 0.3759 0.3972; 0.3428 0.3702 0.6480; 0.4072 0.3751 0.8925; 0.4053 0.6251 0.1386; 0.3560 0.6364 0.3972; 0.4048 0.6214 0.6457; 0.3457 0.6262 0.8916; 0.3463 0.8677 0.1499; 0.4077 0.8830 0.3937; 0.3466 0.8716 0.6493; 0.4056 0.8730 0.8985; 0.6495 0.1324 0.1416; 0.5966 0.1308 0.3916; 0.6529 0.1295 0.6415; 0.5967 0.1296 0.8910; 0.5968 0.3816 0.1468; 0.6552 0.3828 0.3973; 0.5941 0.3811 0.6461; 0.6558 0.3813 0.8963; 0.6514 0.6314 0.1421; 0.5994 0.6316 0.3914; 0.6533 0.6301 0.6405; 0.5966 0.6294 0.8916; 0.5958 0.8832 0.1468; 0.6567 0.8819 0.3964; 0.5945 0.8812 0.6472; 0.6540 0.8803 0.8962; 0.8925 0.1341 0.1478; 0.8441 0.1192 0.3954; 0.9037 0.1220 0.6414; 0.8442 0.1237 0.8890; 0.8442 0.3808 0.1442; 0.9020 0.3682 0.3996; 0.8440 0.3713 0.6478; 0.9077 0.3651 0.8998; 0.9003 0.6276 0.1384; 0.8474 0.6209 0.3898; 0.9015 0.6221 0.6398; 0.8442 0.6151 0.8929; 0.8434 0.8736 0.1477; 0.9077 0.8659 0.3978; 0.8438 0.8736 0.6422; 0.8973 0.8606 0.8906"}}, "notes_on_the_results": {"doubts": ["In r²SCAN the band by the tetragonal structure falls into another phase, and has its top between two forms of that, so its top (67.1 meV per formula unit) isn't counted as this route's barrier.", "In PBEsol the band by the tetragonal structure settled on another way than in r²SCAN+rVV10, so its top (70.2 meV per formula unit) isn't counted as this route's barrier.", "In LDA the band by the tetragonal structure settled on another way than in r²SCAN+rVV10, so its top (74.5 meV per formula unit) isn't counted as this route's barrier.", "The free path reaches the same state as the route with the layers changing roles over a lower top whose rows are also in step, so that band's barrier may be only an upper bound. The rest of the free path needn't be uniform, though.", "In r²SCAN the band with the layers changing roles settled on another way than in r²SCAN+rVV10, so its top (23.7 meV per formula unit) isn't counted as this route's barrier.", "In PBEsol the band with the layers changing roles settled on another way than in r²SCAN+rVV10, so its top (29.2 meV per formula unit) isn't counted as this route's barrier.", "In LDA the band with the layers changing roles settled on another way than in r²SCAN+rVV10, so its top (69.3 meV per formula unit) isn't counted as this route's barrier."]}, "run_times": ["tighter r²SCAN+rVV10 relaxations of the phases in our DFT code, 6 runs (96 atoms): 58 to 248 s each on 8 vCPUs (AMD EPYC, Intel Xeon).", "one route's r²SCAN+rVV10 relaxations and elastic bands in our DFT code, with starts and steps from PET-MAD, 4 runs (96 atoms): 748 to 1,845 s each on 8 vCPUs (AMD EPYC, Intel Xeon).", "a search for paths with PET-MAD, and its r²SCAN+rVV10 saddles in our DFT code, 2 runs (96 atoms): 1,449 to 1,538 s each on 16 vCPUs (AMD EPYC, Intel Xeon).", "r²SCAN+rVV10 single points in our DFT code, with a search for lower electronic states and Bader charges (96 atoms): 4,175 s on 8 vCPUs (Intel Xeon).", "the phases, bands and saddle relaxed again in r²SCAN, in our DFT code, with steps from PET-MAD (96 atoms): 11,395 s on 8 vCPUs (Intel Xeon).", "tighter r²SCAN relaxations of the phases in our DFT code (96 atoms): 474 s on 8 vCPUs (AMD EPYC).", "r²SCAN single points in our DFT code, with a search for lower electronic states (96 atoms): 1,098 s on 8 vCPUs (AMD EPYC 9755).", "the phases, bands and saddle relaxed again in PBEsol, in our DFT code, with steps from PET-MAD (96 atoms): 7,887 s on 8 vCPUs (Intel Xeon).", "tighter PBEsol relaxations of the phases in our DFT code (96 atoms): 619 s on 8 vCPUs (Intel Xeon).", "PBEsol single points in our DFT code, with a search for lower electronic states (96 atoms): 659 s on 8 vCPUs (AMD EPYC).", "the phases, bands and saddle relaxed again in LDA, in our DFT code, with steps from PET-MAD (96 atoms): 5,367 s on 8 vCPUs (Intel Xeon).", "tighter LDA relaxations of the phases in our DFT code (96 atoms): 314 s on 8 vCPUs (Intel Xeon).", "LDA single points in our DFT code, with a search for lower electronic states (96 atoms): 819 s on 8 vCPUs (Intel Xeon).", "HSE06 single points in our DFT code, with a search for lower electronic states (96 atoms): 6,458 s on 16 vCPUs (Intel Xeon).", "r²SCAN+rVV10 single points in our DFT code, with a search for lower electronic states and Berry phases (96 atoms): 2,378 s on 8 vCPUs (Intel Xeon).", "r²SCAN single points in our DFT code, with a search for lower electronic states and Berry phases (96 atoms): 6,986 s on 8 vCPUs (AMD EPYC 9755).", "PBEsol single points in our DFT code, with a search for lower electronic states and Berry phases (96 atoms): 3,670 s on 8 vCPUs (Intel Xeon).", "LDA single points in our DFT code, with a search for lower electronic states and Berry phases (96 atoms): 2,796 s on 8 vCPUs (Intel Xeon)."]}